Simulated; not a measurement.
{"formula": "Ba2V2Te2O11", "space_group": "P2_1/m", "property": "the gap in a hybrid made for molecules, with unscreened exchange at long range", "method": {"name": "a long-range corrected hybrid, starting from the crystal as relaxed in r²SCAN", "program": "dft", "settings": {"hybrid": "LC-wPBE"}, "run_in": "LC-ωPBE", "as_run": ["The DFT code calculated the crystal as relaxed in r²SCAN, with no atom moved, in LC-ωPBE, which has no exact exchange at short range and 100% at long range, on PBE."], "in_general": "CAM-B3LYP (Yanai et al., 2004) and LC-ωPBE (Vydrov and Scuseria, 2006) lack a crystal's screening. Spin–orbit coupling and zero-point motion are left out. Allowing for those, in our tests CAM-B3LYP's gaps were 1 to 3 eV too wide in semiconductors and main-group oxides, and LC-ωPBE's 4 to 5, reaching 5 and 7 with partly filled d shells. CAM-B3LYP was within about 1 eV in alkali halides and alkaline-earth fluorides. The DFT code gives the levels and the moments. Our own scripts find the band edges, taking levels between the k-mesh's points from a like hybrid of shorter range."}, "notes": ["The DFT code calculated the crystal as relaxed in r²SCAN, with no atom moved, in LC-ωPBE, which has no exact exchange at short range and 100% at long range, on PBE."], "values": {"band_gap_by_LC-ωPBE_in_eV": 9.88}, "structure": {"cell": {"a": 7.525, "b": 7.684, "c": 9.629, "beta": 93.81}, "sites": [["Ba", "2e", 0.1313, 0.25, 0.3556], ["Ba", "2e", 0.8662, 0.25, 0.9275], ["V", "2e", 0.3887, 0.25, 0.0754], ["V", "2e", 0.6854, 0.25, 0.5131], ["Te", "4f", 0.289, 0.0359, 0.7382], ["O", "2e", 0.1959, 0.25, 0.6464], ["O", "2e", 0.3385, 0.25, 0.8896], ["O", "2e", 0.4846, 0.25, 0.4346], ["O", "2e", 0.6145, 0.25, 0.1175], ["O", "2e", 0.6787, 0.25, 0.6832], ["O", "4f", 0.082, 0.5195, 0.8195], ["O", "4f", 0.1949, 0.5676, 0.5507], ["O", "4f", 0.2957, 0.0751, 0.1422]], "relaxed_in": "r²SCAN", "starting_structure": "a measured one from the Crystallography Open Database"}, "notes_on_the_results": {"notes": ["Band gap (LC-ωPBE): 9.88 eV, indirect, from the zone-boundary point k = (0.5, 0, 0) to the zone-boundary point k = (0.5, 0, −0.5). The least direct gap is 9.92 eV, at the zone-boundary point k = (0.5, 0, −0.5). r²SCAN's own gap is 3.55 eV, and its least direct gap is 3.57 eV. Here k is in the reciprocal axes of the conventional cell."]}, "run_times": {"this_calculation": ["LC-ωPBE single point (34 atoms, 12 k-points): 2.3 min on 16 vCPUs (AMD EPYC).", "The DFT code, double-range-separated hybrid single point with band energies (34 atoms, 12 k-points, bands at 6 k-points): 10 min on 16 vCPUs (Intel Xeon).", "Together these used 3.4 vCPU-hours."]}}